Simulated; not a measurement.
{"film": "amorphous Ga–Zn oxide (Ga:Zn = 2:1)", "defect": "an oxygen vacancy", "method": "Plane-wave PAW DFT in VASP 6.6.1, with the potentials In_d, Ga_d_GW, Zn, O and H, at 450 eV, in a periodic amorphous cell of about 72 metal atoms, made self-consistent at the one k-point (¼, ¼, ¼). Each run begins with a rough one in PBEsol, which in a charged cell gives a BRMIX warning, as it starts from neutral atoms. Every run is a single point at a structure that r²SCAN relaxed in our DFT code, in a cell that a learned potential had quenched. A defect's structure is a minimum from a search about one site. It needn't be the lowest there, nor its charge the stable one. The cell has one defect for about 100 O, and a uniform background cancels any charge. Its O are matched to the perfect film's by the least movement, which also names any vacant site, and a distance from the defect is from the nearest of that site and its H. The O K edge is the absorption of X-rays by one O's 1s electron, in the dipole approximation, as the mean of three polarisations. The cell is made self-consistent, without spin, with a whole 1s electron or half of one taken from that O and from the cell, in the meta-GGA r²SCAN or LAK. With that density held, the empty levels are found at four special k-points. A line's energy is its level, plus the cost in total energy of the whole hole in the same functional, plus one constant for each method, which puts crystalline ZnO's highest peak at 537.6 eV, the median of seven published spectra, which span 1.1 eV. Lines are Gaussians, 1 eV wide at half height, and there are no vibrations or excitations of a second electron. Everything is for 528 to 548 eV. The edge is where the cross-section first reaches 0.25 Mb, the mean energy is weighted by it, and a peak is a maximum that stands out by 3% of the highest. An initial-state shift is the depth of r²SCAN's 1s level with no hole, less the mean in the perfect cell. For that, the levels of the half of the atoms that lie furthest from the defect are aligned with the perfect cell's. The O is the hydroxyl's, or at a vacancy the one within 4 Å whose level the vacancy changes most, up or down. It's compared with the O at the same site of the perfect film. A film's spectrum would be the mean over all its O. The initial-state shifts aren't corrected for the charged defect's periodic images or background. In, Ga and Zn count as bonded to O within 2.65, 2.35 and 2.5 Å, and to H within 2.45, 2.2 and 2.25, and H to O within 1.3.", "film's_making": "The film is modelled by 8 cubic, periodic and stoichiometric cells of 168 atoms, with no surface and no hydrogen of their own. A learned potential cooled each from a melt, at 10 K/ps from 1,900 to 700 K, at no pressure. r²SCAN relaxed the cells to zero pressure, though a cube keeps a shear stress of about 1 GPa, and aged them: it put a vacancy (neutral, and +2) or a proton at each O, or a hydride beside each metal atom, relaxed, undid that and relaxed again, and kept any form that was over 0.04 eV lower with no O–O or metal–metal bond. A wider search can still find lower ones. A sputtered or ALD film isn't made so, and its structure may differ.", "known_errors": "At three sites in r²SCAN with a whole hole, a 3×3×3 mesh in place of the four k-points changed the cross-section by 1% on average, and moved the edge and peaks by at most 0.1 eV, though a faint peak can come or go. No larger cell was tried, and no second code has repeated a spectrum.", "lab_check": "Six measured peaks of crystalline β-Ga₂O₃, In₂O₃ and Mg(OH)₂ were compared with our nearest ones. On the scale that we had fixed beforehand, from the highest peaks of ZnO and MgO, r²SCAN's with a whole hole were 1.0 eV off on average, or 30% of the peaks' spacing, which misses our bar of 15%. That matched different peaks of MgO, so after seeing the spectra we set the scale here on ZnO alone. On it the miss is 0.5 eV (15%) with a whole hole in either functional, which is no fresh test. Half a hole does as well on the oxides, but gives no separate first peak in the hydroxide. The heights weren't checked, and we found no measured spectrum of a film like these or of a defect.", "series": "O K edges: oxygen vacancies in amorphous Ga–Zn oxide (Ga:Zn = 2:1)", "cell": {"name": "cell 8, site 160", "atoms_with_no_defect": "Ga48 Zn24 O96", "side_Å": 12.94, "film's_density_g/cm³": 5.08}, "charge": "+2", "metals_about_the_vacant_site_in_the_perfect_film": "Ga2Zn", "atoms_within_4_Å_of_the_defect_or_described_below,_by_their_numbers_in_this_cell,_xyz_in_Å": "the vacant site: 0.00 0.00 0.00; Zn 60: 0.56 1.69 -0.66; Ga 33: 0.88 -1.69 -0.29; O 108: 1.91 -0.12 -0.60; O 165: -0.87 -2.36 -0.19; O 100: -2.24 -0.21 1.65; O 152: -1.19 2.28 -1.19; O 91: 0.51 -1.65 2.43; Ga 19: -2.46 -1.62 0.48; O 74: 1.00 2.67 0.95; O 83: 1.08 -2.02 -2.10; Zn 69: -0.99 -0.54 3.07; O 151: 2.57 0.55 2.09; O 137: -3.19 -0.73 -0.96; Ga 7: 3.45 0.37 0.52; O 98: 1.90 -2.95 0.57; Ga 29: 2.40 -0.70 -2.55; Ga 46: 1.37 1.98 2.65; O 158: 1.84 2.64 -1.70; O 89: -1.46 0.07 -3.38; Ga 23: -1.90 1.73 -2.75; O 136: 0.54 0.62 3.67; Ga 0: 2.00 -0.75 3.30; O 92: 1.40 0.41 -3.65", "O": "atom 108", "is": "the most changed O within 4 Å", "neighbours_(and_how_many_O_each_metal_has)": "Ga at 1.91 Å (4 O), Ga at 1.97 Å (4 O), Ga at 2.09 Å (5 O), Zn at 2.25 Å (4 O)", "from_the_defect_Å": 2.0, "in_the_perfect_film": "Ga at 1.84 Å (4 O), Ga at 1.86 Å (5 O), Ga at 1.96 Å (5 O)", "moved_from_there_Å": 0.91, "initial-state_shift_in_r²SCAN_eV": 1.3, "of_which_the_change_from_the_perfect_film_eV": 1.39, "absorption_in_the_perfect_film": {"cross-section_in_Mb_at_every_0.5_eV_from_528_eV": {"r²SCAN, whole hole": "0.00 0.00 0.00 0.00 0.00 0.00 0.00 0.01 0.02 0.08 0.20 0.40 0.75 1.15 1.33 1.19 0.93 0.80 0.76 0.71 0.69 0.74 0.76 0.74 0.74 0.74 0.72 0.64 0.55 0.47 0.43 0.47 0.52 0.48 0.40 0.33 0.29 0.27 0.27 0.28 0.29", "r²SCAN, half a hole": "0.00 0.00 0.00 0.00 0.00 0.00 0.00 0.02 0.05 0.10 0.18 0.31 0.52 0.80 1.08 1.20 1.05 0.93 0.87 0.85 0.85 0.84 0.86 0.87 0.84 0.91 1.04 0.96 0.76 0.61 0.58 0.64 0.67 0.60 0.49 0.41 0.36 0.35 0.33 0.33 0.35", "LAK, whole hole": "0.00 0.00 0.00 0.00 0.00 0.00 0.00 0.01 0.03 0.10 0.22 0.42 0.77 1.16 1.31 1.15 0.89 0.76 0.73 0.68 0.65 0.69 0.72 0.70 0.70 0.71 0.70 0.63 0.55 0.48 0.44 0.47 0.50 0.46 0.38 0.32 0.29 0.27 0.27 0.27 0.29"}, "peaks_in_eV_(and_Mb)": {"r²SCAN, whole hole": "535.0 (1.33), 538.9 (0.77), 544.1 (0.52)", "r²SCAN, half a hole": "535.4 (1.20), 541.1 (1.04), 543.9 (0.67)", "LAK, whole hole": "534.9 (1.32), 538.9 (0.72), 544.0 (0.50)"}, "edge_eV": {"r²SCAN, whole hole": 533.15, "r²SCAN, half a hole": 533.3, "LAK, whole hole": 533.1}, "mean_energy_eV": {"r²SCAN, whole hole": 539.06, "r²SCAN, half a hole": 539.59, "LAK, whole hole": 539.04}}, "absorption_with_the_defect": {"cross-section_in_Mb_at_every_0.5_eV_from_528_eV": {"r²SCAN, whole hole": "0.00 0.00 0.00 0.00 0.00 0.00 0.01 0.06 0.21 0.27 0.49 1.04 1.40 1.40 1.33 1.03 0.65 0.54 0.60 0.65 0.65 0.61 0.59 0.62 0.59 0.51 0.47 0.48 0.48 0.48 0.48 0.49 0.49 0.45 0.40 0.37 0.34 0.29 0.27 0.30 0.35", "r²SCAN, half a hole": "0.00 0.00 0.00 0.00 0.00 0.00 0.01 0.05 0.16 0.28 0.46 0.83 1.24 1.42 1.52 1.26 0.89 0.78 0.79 0.79 0.78 0.75 0.78 0.79 0.71 0.62 0.61 0.61 0.60 0.58 0.59 0.62 0.61 0.56 0.50 0.45 0.37 0.32 0.33 0.38 0.42", "LAK, whole hole": "0.00 0.00 0.00 0.00 0.00 0.00 0.02 0.14 0.25 0.27 0.61 1.12 1.31 1.27 1.21 0.91 0.58 0.54 0.62 0.64 0.63 0.60 0.57 0.58 0.54 0.49 0.47 0.47 0.47 0.47 0.46 0.47 0.48 0.44 0.40 0.37 0.34 0.29 0.27 0.30 0.35"}, "peaks_in_eV_(and_Mb)": {"r²SCAN, whole hole": "534.2 (1.43), 537.8 (0.65)", "r²SCAN, half a hole": "534.9 (1.52), 539.3 (0.80), 543.6 (0.63)", "LAK, whole hole": "534.0 (1.31), 537.5 (0.64)"}, "edge_eV": {"r²SCAN, whole hole": 532.24, "r²SCAN, half a hole": 532.37, "LAK, whole hole": 531.95}, "mean_energy_eV": {"r²SCAN, whole hole": 538.52, "r²SCAN, half a hole": 538.84, "LAK, whole hole": 538.47}}, "change_from_the_perfect_film_eV": {"edge": {"r²SCAN, whole hole": -0.91, "r²SCAN, half a hole": -0.92, "LAK, whole hole": -1.15}, "mean energy": {"r²SCAN, whole hole": -0.55, "r²SCAN, half a hole": -0.75, "LAK, whole hole": -0.57}}, "run_times": ["r²SCAN ground state, with core levels and field gradients, in VASP, 2 runs (167 to 168 atoms): 508 to 736 s each on 16 vCPUs (AMD EPYC, Intel Xeon).", "r²SCAN single point with a core hole, and its absorption at that density, in VASP, 2 runs (167 to 168 atoms): 2,411 to 2,583 s each on 16 vCPUs (AMD EPYC).", "r²SCAN single point with half a core hole, and its absorption at that density, in VASP, 2 runs (167 to 168 atoms): 2,358 to 2,685 s each on 16 vCPUs (AMD EPYC, Intel Xeon).", "LAK single point with a core hole, and its absorption at that density, in VASP, 2 runs (167 to 168 atoms): 2,385 to 2,399 s each on 16 vCPUs (AMD EPYC).", "LAK ground state, with core levels and field gradients, in VASP, 2 runs (167 to 168 atoms): 437 to 845 s each on 16 vCPUs (AMD EPYC, Intel Xeon)."]}